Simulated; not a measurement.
{"formula": "Ag2BiAsTe4", "space_group": "P2/m", "property": "Bader charges", "method": {"name": "r²SCAN+rVV10, with Bader's analysis of the density", "program": "our DFT code", "known_error": "In our tests on over 100 crystals, our DFT code's and VASP's mean charges of an element differed by 0.01 e in the median, and by about 0.3 e at most, in perchlorates, where our DFT code's match a calculation with all the electrons."}, "notes": ["Sites are numbered by element in the order of the structure's list, and are given only where an element's atoms differ by 0.05 e or more.", "A Bader charge is not an oxidation state: in a salt it's usually smaller, and in an alloy it also counts how the atoms share the space.", "Our own script averages the atoms' charges, and gives any maximum of the density on a bond between two like atoms of a non-metal or metalloid to those atoms.", "Electrons between the atoms, as in an electride, count as an atom's unless the density has a maximum there.", "The values leave out spin–orbit coupling.", "The remaining notes are on the crystal's structure and ground state.", "r²SCAN+rVV10 puts Cu's and Ag's filled d levels too high, so such a compound's gap is typically 0.6 to 1.1 eV too narrow, and can close."], "structure": {"cell": {"a": 7.286, "b": 4.275, "c": 7.422, "beta": 109.68}, "sites": [["Ag", "1a", 0, 0, 0], ["Ag", "1f", 0, 0.5, 0.5], ["Bi", "1e", 0.5, 0.5, 0], ["As", "1g", 0.5, 0, 0.5], ["Te", "2m", 0.2391, 0, 0.733], ["Te", "2n", 0.2483, 0.5, 0.263]], "relaxed_in": "r²SCAN+rVV10", "starting_structure": "a calculated one from the Alexandria database"}, "values": {"mean_charges_e": {"Ag": 0.2, "Bi": 0.75, "As": 0.2, "Te": -0.34}, "charges_of_unlike_sites_e": {"Te1": -0.38, "Te2": -0.3}, "mean_basin_volumes_Å3": {"Ag": 20.7, "Bi": 25.8, "As": 21.8, "Te": 32.1}}, "ground_state": {"method": "r²SCAN+rVV10", "program": "our DFT code", "energy_above_hull_meV_per_atom": 43, "magnetic_order": "none"}, "run_times": {"this_property": ["Our DFT code, r²SCAN+rVV10 single point with Bader charges (8 atoms, 384 k-points): 14 s on 16 vCPUs (AMD EPYC)."]}}